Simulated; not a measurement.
{"formula": "SrGa2Br4", "space_group": "C2/m", "property": "effective masses", "method": {"name": "r²SCAN+rVV10 without spin–orbit coupling or phonons, as the bare bands' conductivity masses, averaged over each edge's carriers at 300 K", "program": "The DFT code and BoltzTraP2 26.3.1", "known_error": "In our tests against HSE06 with spin–orbit coupling, r²SCAN's mean masses were 8% off for the electrons of 12 semiconductors and 13% off for the holes of nine, which were mostly too light."}, "notes": ["A carrier's mass is the harmonic mean over directions.", "The distance to the next band is the least at one k-point, among the states within 0.1 eV of the edge.", "Coordinates of k are in the reciprocal axes of the conventional cell.", "The remaining notes are on the crystal's structure and ground state.", "The gap of a halide in r²SCAN+rVV10 is typically 25 to 35% too narrow, by our tests."], "caution": "The crystal's structure or ground state is in some doubt; see the notes after the results.", "structure": {"cell": {"a": 16.701, "b": 4.36, "c": 6.186, "beta": 102.86}, "sites": [["Sr", "2a", 0, 0, 0], ["Ga", "4i", 0.2743, 0, 0.3595], ["Br", "4i", 0.1602, 0, 0.8377], ["Br", "4i", 0.4225, 0, 0.6889]], "relaxed_in": "r²SCAN+rVV10", "starting_structure": "a calculated one from the Alexandria database"}, "values": {"electron_mass_mₑ": 0.88, "electron_masses_by_direction_mₑ": {"along b": 0.51, "at 4° from [10−1]": 0.94, "at 22° from the normal to the ab plane": 2.8}, "electron_density_of_states_mass_mₑ": 1.7, "effective_density_of_conduction_states_at_300_K_per_cm3": 5.6e+19, "conduction_bottom_at": "near k = (0.01, 0.22, −0.5)", "distance_to_the_next_conduction_band_eV": 0.45, "hole_mass_mₑ": 1.9, "hole_masses_by_direction_mₑ": {"at 23° from [10−1]": 1.5, "along b": 1.7, "at 27° from [101]": 3.2}, "hole_density_of_states_mass_mₑ": 2.9, "effective_density_of_valence_states_at_300_K_per_cm3": 1.2e+20, "valence_top_at": "near k = (0, 0.06, 0)", "distance_to_the_next_valence_band_eV": 0.98}, "ground_state": {"method": "r²SCAN+rVV10", "program": "dft", "energy_above_hull_meV_per_atom": 117, "magnetic_order": "none"}, "notes_on_the_results": {"notes": ["The remaining notes are on the crystal's structure and ground state.", "The crystal's relaxation moved far from the starting structure."]}, "run_times": {"this_property": ["r²SCAN+rVV10 single point with band energies, 2 runs (7 atoms, 48 k-points): 7 s (bands at 2 k-points) and 13 s (bands at 69 k-points) on 4 vCPUs (Intel Xeon).", "r²SCAN+rVV10 single point with band energies, 4 runs (7 atoms, 48 k-points): from 11 s (bands at 251 k-points) to 16 s (bands at 285 k-points) on 16 vCPUs (Intel Xeon), summing to 49 s.", "BoltzTraP2, band interpolation and Boltzmann transport (7 atoms, 3 bands, 569 irreducible k-points): 4 s on 4 vCPUs (AMD EPYC).", "Together these used 15 vCPU-minutes."]}}